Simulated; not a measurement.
{"material": "amorphous Zr₉₀Ge₅Te₅ oxide", "nominal_atomic_percent": {"Ge": 1.67, "O": 66.67, "Te": 1.67, "Zr": 30.0}, "how_its_cells_were_made": "The learned potential PET-MAD-S 1.6 cooled 6 melts of about 100 atoms (starting temperature 3800 to 4100 K) at 83 to 90 K/ps, with its pressure corrected to DFT's, to 45% of their starting temperature, and then to 300 K in a few ps. VASP, in r²SCAN+rVV10 without spin, then relaxed each glass's atoms and volume at 0 K. Springs kept the hot anions from pairing. So fast a quench leaves more disorder than a real glass has, and the composition may really crystallise or unmix.", "cell": "Number 5 of 6. One cell's values scatter about the glass's.", "atoms_in_the_cell": {"Ge": 1, "O": 66, "Te": 2, "Zr": 30}, "structure": {"method": "A learned potential's quench, last relaxed in r²SCAN+rVV10 by our DFT code.", "cubic_cell_side_angstrom": 10.66, "positions_angstrom": {"Ge": [[5.4, 10.26, 1.47]], "O": [[3.7, 3.58, 6.98], [9.72, 4.02, 7.41], [7.82, 10.44, 4.52], [9.08, 5.99, 5.67], [1.03, 8.69, 2.44], [1.49, 0.01, 8.87], [2.76, 1.13, 0.3], [7.87, 1.05, 9.47], [0.9, 6.79, 0.59], [10.26, 7.79, 9.38], [3.27, 3.12, 3.91], [8.05, 2.36, 1.78], [0.75, 5.39, 8.95], [3.32, 8.1, 3.52], [5.71, 4.95, 3.66], [5.27, 0.6, 10.55], [9.2, 7.42, 1.97], [8.14, 4.82, 2.84], [4.53, 0.6, 2.66], [0.01, 0.25, 0.34], [6.13, 6.43, 6.07], [4.2, 9.14, 0.82], [6.21, 2.69, 8.86], [5.55, 6.84, 8.53], [7.31, 7.15, 3.9], [7.4, 9.87, 7.54], [1.09, 2.92, 1.78], [3.62, 5.95, 5.06], [4.65, 8.57, 5.71], [5.88, 1.18, 6.44], [2.12, 0.33, 3.26], [10.03, 4.7, 1.08], [8.65, 9.41, 10.23], [6.98, 7.24, 0.25], [3.92, 1.08, 8.48], [1.86, 8.88, 10.57], [2.95, 6.04, 7.57], [3.28, 6.78, 10.31], [4.51, 3.0, 1.3], [0.08, 4.78, 3.62], [2.64, 8.81, 7.84], [2.4, 3.23, 9.52], [8.47, 5.12, 9.38], [7.14, 10.27, 1.54], [10.35, 1.69, 3.91], [1.22, 3.91, 5.79], [6.54, 4.74, 0.7], [9.49, 10.1, 2.28], [9.72, 8.65, 4.43], [1.18, 6.73, 4.62], [4.68, 4.63, 9.37], [0.28, 0.43, 5.93], [3.48, 0.84, 5.61], [5.67, 9.08, 3.18], [8.23, 7.61, 7.81], [6.11, 2.33, 4.04], [2.26, 5.52, 2.22], [5.13, 9.43, 8.6], [8.64, 3.25, 4.8], [1.98, 9.4, 5.32], [9.81, 2.51, 10.03], [8.65, 1.8, 7.01], [6.2, 3.9, 6.25], [1.04, 2.14, 7.65], [0.66, 7.18, 7.12], [4.66, 6.68, 1.88]], "Te": [[9.14, 9.22, 8.4], [1.21, 4.86, 0.68]], "Zr": [[10.36, 2.46, 5.98], [8.7, 0.73, 0.58], [9.92, 6.73, 3.96], [4.59, 2.56, 5.48], [9.69, 6.04, 7.79], [3.43, 10.06, 9.71], [2.09, 4.86, 4.17], [3.83, 9.93, 4.2], [5.16, 7.03, 3.85], [6.11, 8.23, 7.24], [1.7, 7.32, 9.06], [2.45, 7.51, 6.0], [10.52, 8.78, 0.81], [7.37, 5.07, 4.95], [0.28, 10.25, 3.91], [1.0, 1.64, 9.85], [8.36, 3.06, 8.75], [2.73, 7.66, 1.55], [2.84, 1.89, 2.23], [9.69, 3.3, 2.79], [7.49, 1.49, 5.32], [7.85, 9.02, 3.15], [1.84, 4.12, 7.75], [4.36, 2.64, 9.9], [8.24, 5.86, 0.76], [6.12, 0.6, 8.46], [6.27, 3.53, 2.31], [5.26, 6.26, 10.57], [4.94, 5.22, 7.39], [2.02, 0.14, 6.92]]}}, "density": {"method": "The volume that VASP's r²SCAN+rVV10 gave after the learned potential's quench.", "known_error": "It was 4% from the measured density (root mean square) in 45 oxide glasses and dense films.", "g_per_cm3": 5.65}, "thermal_conductivity": {"method": "Calculated by the harmonic theory of Allen and Feldman, in r²SCAN+rVV10 without spin, by our plane-wave PAW DFT code. That relaxed the cell's atoms again at its volume, to 0.003 eV/Å, and found its force constants by perturbation theory, at 500 eV and Γ. They were interpolated to 4×4×4 wavevectors, with the long-ranged forces of the Born charges. A mode's diffusivity sums its couplings to the others by the heat flux, and we gave that sum's delta function a Gaussian's standard deviation of 1.2 meV, which is four spacings of the lower half of the modes. The modes have Bose–Einstein statistics, and the structure is frozen at every temperature. Anharmonicity, the long free paths of sound waves, any electrons' heat and a film's interfaces are left out.", "known_error": "It usually reads low, and it failed its check on films. For about 55 bulk oxide glasses at room temperature, it gave a median 0.8 of the measured value, and 0.65 to 1.1 for eight in ten. About a quarter of those were measured as diffusivities, which we multiplied by our own heat capacities. For 19 oxide and nitride films the median was 0.8 too, but that range was 0.5 to 1.6, and it predicted the changes between one laboratory's films no better than assuming none. In–Zn and In–Ga–Zn oxides read 0.45 to 0.75, and no oxide of Hf or Zr could be checked. Other temperatures are nearly unchecked, and the cold values can be much lower still, as Si₃N₄'s was at 100 K.", "at_300_k_w_per_m_k": 1.06, "along_x_y_and_z_at_300_k_w_per_m_k": [1.11, 1.07, 1.01], "by_temperature_w_per_m_k": {"100 K": 0.504, "150 K": 0.727, "200 K": 0.883, "250 K": 0.99, "300 K": 1.06, "400 K": 1.15, "500 K": 1.2, "600 K": 1.23}}, "dielectric_response": {"method": "Perturbation theory in r²SCAN+rVV10 by our DFT code, on a shifted 2×2×2 mesh, with the ions' part from the harmonic modes at Γ. One soft mode can dominate that part in a cell.", "known_error": "These weren't themselves checked against measurements. In 356 oxide cells both constants were a median 2% above those of a method in VASP, whose static constant erred by about 25% against measured oxides. That one was 1.6 to 1.8 times too high for five of nine films with much La or Zr, and only 0.4 to 0.6 of the four highest measured constants, those of Nb₂O₅, SrTa₂O₆, LaLuO₃ and a bismuth borate.", "electronic_dielectric_constant": 4.84, "static_dielectric_constant": 23.2, "mean_born_charges_e": {"Ge": 3.99, "O": -2.56, "Te": 4.43, "Zr": 5.21}}, "run_times": ["r²SCAN+rVV10 relaxation, perturbation theory with a field and Allen–Feldman sums in our DFT code (99 atoms): 581 s on 16 vCPUs (AMD EPYC)."]}